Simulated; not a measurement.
{"formula": "Ba9Ca3La4Fe8O30", "space_group": "P1", "property": "magnetic ordering temperature, exchange couplings and magnons", "method": {"name": "r²SCAN linear response, with a classical Monte Carlo", "program": "The DFT code and UppASD 6.0.2", "known_error": "On insulators it came within a fifth of the measured ordering temperature for 10 of 16 in our first test, but within a quarter for only 3 of 11 in a second, where it gave 0.5 to 5 times the measured one."}, "notes": ["These values belong to the calculated collinear order, which may well not be the real one, and another order would have others.", "The spins are turned slightly, with all the electrons free to relax, and the energy is mapped on E = −Σ J e·e over pairs of unit vectors, so a positive J favours parallel spins.", "The response is on a k-mesh of 45 points, with 552 empty bands and a smearing of 0.05 eV.", "The response leaves out the U with which the crystal was relaxed.", "The model leaves out anisotropy, which can hold a collinear order against a small gain.", "The Curie–Weiss temperature is much rougher than an ordering temperature, and can have the wrong sign where couplings compete.", "A coupling's neighbours are the number of such pairs that an atom of its first site has, on average.", "With the same couplings, quantum spins S would have mean-field and Curie–Weiss temperatures (S + 1)/S times as large as these classical ones.", "For Cr, Mn, Fe and Ni, r²SCAN's couplings are about 1.1 to 1.7 times too strong (judging by Alaei et al., arXiv:2504.15764). Classical spins order too low, which partly hides that in the temperature.", "An element's sites are numbered as they come in the structure.", "The remaining notes are on the crystal's structure and ground state.", "In our tests on oxides, the gap in r²SCAN with a U missed measured ones by 0.5 eV on average, and was about as often too wide as too narrow.", "r²SCAN+U can choose the wrong magnetic order, or give one to a crystal that really has none."], "caution": "Some of these results are doubtful; see the notes after them.", "structure": {"cell": {"a": 6.98, "b": 11.68, "c": 11.692, "alpha": 119.92, "beta": 90.1, "gamma": 89.92}, "sites": [["Ba", "1a", 0, 0, 0], ["Ba", "1a", 0.001, 0.5261, 0.5285], ["Ba", "1a", 0.3073, 0.845, 0.6868], ["Ba", "1a", 0.4798, 0.8412, 0.1767], ["Ba", "1a", 0.4815, 0.3434, 0.6849], ["Ba", "1a", 0.4835, 0.3402, 0.1737], ["Ba", "1a", 0.7995, 0.5031, 0.0075], ["Ba", "1a", 0.817, 0.1766, 0.3469], ["Ba", "1a", 0.9962, 0.0063, 0.524], ["Ca", "1a", 0.1677, 0.6554, 0.8689], ["Ca", "1a", 0.3134, 0.1764, 0.3479], ["Ca", "1a", 0.6604, 0.1353, 0.8276], ["La", "1a", 0.1553, 0.2203, 0.8696], ["La", "1a", 0.1546, 0.6538, 0.3022], ["La", "1a", 0.6572, 0.6977, 0.8265], ["La", "1a", 0.655, 0.6983, 0.3921], ["Fe", "1a", 0.3451, 0.5109, 0.0103], ["Fe", "1a", 0.4817, 0.5277, 0.5247], ["Fe", "1a", 0.4856, 0.0011, 0.5274], ["Fe", "1a", 0.4865, 0.9999, 0.9927], ["Fe", "1a", 0.8463, 0.8478, 0.6853], ["Fe", "1a", 0.986, 0.3491, 0.172], ["Fe", "1a", 0.9885, 0.353, 0.6994], ["Fe", "1a", 0.9889, 0.8248, 0.1696], ["O", "1a", -0.0017, 0.0073, 0.7634], ["O", "1a", 0.108, 0.2674, 0.2534], ["O", "1a", 0.1071, 0.2693, 0.5347], ["O", "1a", 0.1105, 0.9882, 0.2537], ["O", "1a", 0.1573, 0.4252, 0.1003], ["O", "1a", 0.1586, 0.4301, 0.8467], ["O", "1a", 0.1588, 0.678, 0.0951], ["O", "1a", 0.3408, 0.1099, 0.6758], ["O", "1a", 0.3436, 0.1093, 0.9513], ["O", "1a", 0.3459, 0.5741, 0.6787], ["O", "1a", 0.3483, 0.5731, 0.4134], ["O", "1a", 0.3509, 0.845, 0.4152], ["O", "1a", 0.3504, 0.8451, 0.9477], ["O", "1a", 0.4854, 0.343, 0.9303], ["O", "1a", 0.487, 0.5938, 0.1811], ["O", "1a", 0.4952, 0.593, 0.9317], ["O", "1a", 0.5517, 0.0879, 0.1694], ["O", "1a", 0.5574, 0.0861, 0.4372], ["O", "1a", 0.5501, 0.3522, 0.4355], ["O", "1a", 0.6635, 0.6698, 0.5936], ["O", "1a", 0.665, 0.9302, 0.8497], ["O", "1a", 0.6657, 0.9298, 0.5978], ["O", "1a", 0.8366, 0.4974, 0.7303], ["O", "1a", 0.8352, 0.7969, 0.0277], ["O", "1a", 0.846, 0.2373, 0.0208], ["O", "1a", 0.8485, 0.5024, 0.2876], ["O", "1a", 0.8519, 0.239, 0.7394], ["O", "1a", 0.8538, 0.7873, 0.2868], ["O", "1a", 0.9876, 0.7592, 0.7656], ["O", "1a", 0.9898, 0.7599, 0.5153]], "relaxed_in": "r²SCAN+U (U = 2.5 eV on Fe)", "starting_structure": "a calculated one from the Materials Project"}, "values": {"curie_temperature_K": null, "mean_field_temperature_K": 349, "curie_weiss_temperature_K": -335, "model_keeps_the_order": false, "magnon_bandwidth_meV": null, "mean_spins_with_what_they_induce_μB": {"Fe1": 4.78, "Fe2": 4.92, "Fe3": 4.91, "Fe4": 4.91, "Fe5": 4.79, "Fe6": 4.92, "Fe7": 4.9, "Fe8": 4.91}, "chief_couplings": [{"pair": "Fe4–Fe5", "distance_Å": 4.0, "neighbours": 1, "spins": "opposed", "J_meV": -54.4}, {"pair": "Fe4–Fe5", "distance_Å": 5.44, "neighbours": 1, "spins": "opposed", "J_meV": -2.9}, {"pair": "Fe1–Fe7", "distance_Å": 4.01, "neighbours": 1, "spins": "opposed", "J_meV": -56.2}, {"pair": "Fe3–Fe5", "distance_Å": 4.03, "neighbours": 1, "spins": "opposed", "J_meV": -50.8}, {"pair": "Fe1–Fe8", "distance_Å": 4.03, "neighbours": 1, "spins": "opposed", "J_meV": -52.2}, {"pair": "Fe2–Fe5", "distance_Å": 4.12, "neighbours": 1, "spins": "opposed", "J_meV": -41.5}, {"pair": "Fe1–Fe6", "distance_Å": 4.13, "neighbours": 1, "spins": "opposed", "J_meV": -43.5}, {"pair": "Fe1–Fe2", "distance_Å": 5.86, "neighbours": 1, "spins": "opposed", "J_meV": -1.1}, {"pair": "Fe5–Fe6", "distance_Å": 5.86, "neighbours": 1, "spins": "opposed", "J_meV": -1.3}, {"pair": "Fe5–Fe6", "distance_Å": 6.0, "neighbours": 1, "spins": "opposed", "J_meV": -1.2}, {"pair": "Fe3–Fe4", "distance_Å": 5.45, "neighbours": 1, "spins": "parallel", "J_meV": -3.5}]}, "ground_state": {"method": "r²SCAN+U", "program": "dft", "energy_above_hull_meV_per_atom": 0, "magnetic_order": "ferrimagnetic", "kind_of_order_is_decided_in_this_method": false}, "notes_on_the_results": {"notes": ["In this calculation it is an insulator. The moments on O1 (0.16 μB), O2 (0.23 μB), O3 (0.22 μB), O4 (0.23 μB), O5 (0.13 μB), O6 (0.11 μB), O7 (0.12 μB), O8 (0.20 μB), O9 (0.19 μB), O10 (0.22 μB), O11 (0.19 μB), O12 (0.19 μB), O13 (0.21 μB), O14 (0.16 μB), O15 (0.13 μB), O16 (0.16 μB), O17 (0.21 μB), O18 (0.22 μB), O19 (0.22 μB), O20 (0.12 μB), O22 (0.11 μB), O23 (0.19 μB), O24 (0.20 μB), O25 (0.22 μB), O26 (0.19 μB), O27 (0.21 μB), O28 (0.19 μB), O29 (0.16 μB) and O30 (0.13 μB) count as induced, and not as spins.", "All of one atom's couplings add up to: Fe1 +164, Fe2 +36.3, Fe3 +45.4, Fe4 +49.3, Fe5 +161, Fe6 +39.5, Fe7 +52.4, Fe8 +47.5 meV. In such a sum each counts as positive where it favours this order. The model fades them out between 7 and 14 Å, and each sum is of the faded ones, though the chief couplings are given whole. In the model, parallel spins lie 81 meV per spin above this order, with the structure held.", "Cooled in UppASD, the model ends in a spiral or canted state, 0.17 meV per spin below this order. That gain is 0.5% of the cooled state's energy. In that state the Fe1–Fe2 pairs at 5.86 Å that are opposed in this order have a mean cosine of +0.67, and the Fe1–Fe4 pairs at 5.90 Å that are opposed in this order have a mean cosine of +0.66.", "In a classical Monte Carlo (UppASD) the cooled state orders at 28 K, against 349 K in mean field. Since that state isn't the collinear order that was calculated, only the mean-field figure, which is nearly the same for both, is given as a value. In a ferrimagnet the Curie–Weiss temperature describes only the susceptibility far above the transition, and says little about the transition itself.", "The remaining notes are on the crystal's structure and ground state.", "The magnetic order is undecided, since the lowest states are too close to rank with confidence.", "The gap depends on the order: in r²SCAN+U and on the same k-points, another state, with opposed spins and no net moment, has a gap that is 0.05 eV wider."]}, "run_times": {"this_property": ["r²SCAN single point (54 atoms, 24 k-points, spin-polarised, light settings): 51 s on 16 vCPUs (AMD EPYC).", "r²SCAN single point with exchange couplings (54 atoms, 45 k-points, spin-polarised): 33 min on 32 vCPUs (AMD EPYC).", "UppASD, classical Heisenberg Monte Carlo temperature scan with the model's ground state (8 spins and 472 couplings per cell, supercells of some thousands of spins): 32 s on 16 vCPUs (Intel Xeon).", "Together these used 18 vCPU-hours."]}}